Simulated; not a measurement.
{"formula": "Cu2MgSnSe4", "space_group": "P-42m", "property": "plasma frequency and Fermi velocity", "method": {"name": "r²SCAN", "program": "The DFT code and BoltzTraP2 26.3.1", "known_error": "In our tests on 28 metals, its plasma frequencies missed the measured ones by 13% in the median and were mostly too high, most of all in the magnets Fe and FeSn, at 1.7 and 2.6 times the measured."}, "notes": ["BoltzTraP2 interpolated the bands from 270 irreducible k-points. The sums over the Fermi surface are at 300 K, without spin–orbit coupling. The plasma frequency is Drude's, unscreened. All electrons are taken to have one mean free path λ, which isn't calculated. Correlations that make electrons heavier are left out.", "The remaining notes are on the crystal's structure and ground state.", "r²SCAN puts Cu's and Ag's filled d levels too high, so such a compound's gap is typically 0.6 to 1.1 eV too narrow, and can close."], "caution": "Some of these results are doubtful; see the notes after them.", "values": {"plasma_frequency_eV": 0.5, "rms_fermi_velocity_1e5_m_per_s": 2.49, "resistivity_times_mean_free_path_1e-16_ohm_m2": 599, "lowest_plasma_frequency_eV": 0.47, "highest_plasma_frequency_eV": 0.52, "resistivity_times_mean_free_path_along_best_axis_1e-16_ohm_m2": 583, "resistivity_times_mean_free_path_along_worst_axis_1e-16_ohm_m2": 633}, "structure": {"cell": {"a": 5.795, "c": 5.714}, "sites": [["Cu", "2e", 0.5, 0, 0], ["Mg", "1b", 0.5, 0.5, 0.5], ["Sn", "1c", 0, 0, 0.5], ["Se", "4n", 0.2518, 0.2518, 0.2259]], "relaxed_in": "r²SCAN", "starting_structure": "a calculated one from the Open Quantum Materials Database"}, "ground_state": {"method": "r²SCAN", "program": "dft", "energy_above_hull_meV_per_atom": 25, "magnetic_order": "none"}, "notes_on_the_results": {"notes": ["The plasma frequency is 0.52 eV in the ab plane and 0.47 along c, with a root mean square of 0.50.", "The resistivity times λ is 583 × 10⁻¹⁶ Ω m² in the ab plane and 633 along c, with a harmonic mean of 599.", "In this method it has few carriers, whose number rests on a slight overlap of the bands, so these figures are only rough."]}, "run_times": {"this_property": ["r²SCAN single point with band energies, 2 runs (8 atoms, 250 k-points): 22 s (bands at 48 k-points) and 30 s (bands at 115 k-points) on 4 vCPUs (AMD EPYC).", "r²SCAN single point with band energies, 3 runs (8 atoms, 250 k-points): from 15 s (bands at 270 k-points) to 17 s (bands at 320 k-points) on 16 vCPUs (AMD EPYC), summing to 48 s.", "BoltzTraP2, band interpolation and Boltzmann transport, 3 runs (8 atoms, 5 bands): from 2 s (48 irreducible k-points) to 5 s (270 irreducible k-points) on 4 vCPUs (Intel Xeon), summing to 9 s.", "Together these used 17 vCPU-minutes."]}}